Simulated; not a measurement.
{"material": "amorphous SiO₂/largely crystalline HfO₂ with an oxide layer of 50% La and 50% Tm", "family": "dipole layers between amorphous silica and largely crystalline hafnia", "design": {"dopant": "La", "codopant": "Tm", "share": 50}, "added_cations_1e14_per_cm2": {"La": 3.63, "Tm": 3.63}, "method": "Learned potentials made this structure. NEP89 quenched the two films, and PET-MAD relaxed them, and then, with every mass set to 25 u, melted the middle of the stack at 5000 K, held it at 3200 K for 4.5 ps, cooled it to 1400 K in 9 ps and then to 100 K, and relaxed it. r²SCAN in our DFT code at 500 eV (PAW, Γ point, dipole correction) then relaxed it for up to 12 steps, towards 0.12 eV/Å. Atoms tagged 0 stayed where the potentials put them, and those tagged 2 moved as one body. The undoped stacks' and crystalline oxides' values were calculated beforehand in our DFT code, with the same PAW files. A threshold shift is the vacuum step of a blank, which is the same stack with a layer of HfO₂, less this stack's. The learned potential is poor for open 4f shells, so it melted Lu in place of Tm, and only the DFT relaxation tells the two apart. There Tm is trivalent, with its 4f electrons held in the core, so their levels are left out of the gap.", "check_against_measurements": "This method missed its check: for six elements, differences between mean shifts were 0.32 V off, where 0.25 was allowed and predicting no change gives 0.44. That supports a large change's direction, and not its size. The other quantities are unchecked. No measured shift was compared for Tm.", "limits": "There is no silicon channel, gate metal or fixed charge, and the layer was put at the interface by hand. The potentials have no explicit long-range electrostatics. PET-MAD's energies favour large dipoles more than r²SCAN's do, so it probably exaggerates differences between layers. The slab's free faces can set its gap. The melt's height is fixed by an assumed volume for each oxide, which the added thickness mostly repeats.", "note": "This is one small glass. Its step scatters from glass to glass by 0.6 to 1.2 V, depending on the layer, so only the mean of many is a prediction. A state's shares are as our DFT code divides it among the atoms, and another division would give other shares.", "caution": "Some of these results are doubtful; see the notes after them.", "zero_of_the_shifts": "The blank only adds HfO₂ to HfO₂, which should shift nothing, yet its vacuum step lies 0.26 ± 0.05 V from that of the stack with no layer, for an unknown cause. So the zero of these shifts is unsure by about that much, and those from the blank were mostly more negative than the measured ones.", "threshold_shift_of_all_cells_V": {"mean": -0.441, "standard_error": 0.075, "cells": 128, "mean_from_the_stack_with_no_layer": -0.177}, "r2SCAN": {"vacuum_step_hafnia_less_silica_eV": -1.143, "slab_gap_eV": 3.973, "highest_filled_state_shares": {"O": 0.94, "Si": 0.0, "Hf": 0.02, "La": 0.03, "Tm": 0.01}, "lowest_empty_state_shares": {"O": 0.4, "Si": 0.0, "Hf": 0.6, "La": 0.0, "Tm": 0.0}, "threshold_shift_V": -0.474, "largest_force_left_eV_per_angstrom": 0.772, "dopants": {"La": {"effective_coordination_number": 5.61, "oxygen_bond_angstrom": 2.467, "share_of_its_oxygens_on_Si": 0.22, "share_of_its_oxygens_on_Hf": 0.78}, "Tm": {"effective_coordination_number": 4.48, "oxygen_bond_angstrom": 2.191, "share_of_its_oxygens_on_Si": 0.38, "share_of_its_oxygens_on_Hf": 0.69}}, "Si_O_Si_bridges": 44, "oxygens_on_one_Si": 8, "O_O_bonds": 0}, "structure_from_the_learned_potentials": {"cell_angstrom": [10.5, 10.5, 29.0], "elements": "O O O O Si O Si O O O O O Si O O Si Si Si O Si Si O O O Si O Si O O Si O O O Si O O O O O Si Si O O Si O O O O O Si Si O O O O O O Si Si O Si O O O Si Si O O Si O O Si O O Hf Hf O O O O O O O O O Hf Hf O Hf O Hf Hf Hf Hf O O Hf O Hf O O O O O O O O Hf Hf O Hf Hf Hf O O O Hf O O O O O O Hf O Hf O O O O O O Hf Hf O O O Hf O O O O Hf Hf O O O La O Tm O O O La O O Tm O Tm La O Tm O La", "tags": "10110000110111101011100100001110110111110001000101110100000011100101001011211212112221121211122221221211121222221122222121121111121221211112221211111111111111111111", "positions_angstrom": [[0.338, 10.35, 14.156], [8.443, 6.073, 7.642], [8.192, 4.305, 14.139], [8.889, 8.157, 12.19], [9.724, 2.888, 8.124], [2.887, 0.908, 7.828], [4.263, 3.494, 6.796], [10.034, 6.24, 5.632], [0.89, 9.256, 9.824], [1.84, 9.722, 12.049], [4.219, 4.968, 6.129], [9.393, 6.54, 10.11], [3.647, 1.76, 9.062], [5.423, 6.633, 9.976], [0.908, 7.323, 11.58], [7.697, 0.242, 5.653], [3.024, 2.159, 12.057], [8.454, 5.959, 6.009], [7.34, 1.313, 11.111], [3.815, 4.978, 11.778], [6.338, 5.413, 10.689], [3.634, 6.554, 7.991], [2.22, 6.694, 5.826], [1.759, 1.572, 12.874], [1.938, 1.7, 6.742], [7.77, 4.581, 5.419], [6.352, 8.117, 5.913], [4.83, 7.526, 5.769], [7.439, 4.802, 9.656], [6.082, 0.37, 10.593], [8.964, 3.123, 11.956], [3.028, 2.708, 6.04], [8.921, 8.849, 8.813], [8.842, 5.454, 9.071], [8.655, 2.882, 6.936], [9.268, 1.994, 9.44], [7.017, 6.093, 11.942], [2.987, 3.755, 12.436], [2.805, 1.94, 10.445], [8.937, 1.781, 11.023], [7.491, 9.409, 8.296], [9.236, 10.458, 5.21], [0.541, 7.594, 7.727], [1.763, 8.533, 10.966], [6.641, 9.567, 5.181], [3.904, 3.24, 8.388], [10.012, 4.357, 8.758], [6.753, 9.665, 9.71], [6.643, 8.289, 7.496], [3.814, 6.711, 9.591], [9.465, 4.18, 13.145], [3.163, 8.06, 10.263], [7.672, 0.173, 7.287], [9.128, 7.271, 15.558], [0.144, 10.117, 7.494], [0.609, 8.67, 5.326], [5.844, 3.1, 6.625], [0.024, 8.908, 8.575], [0.727, 7.261, 6.127], [7.322, 1.73, 5.101], [9.811, 6.949, 11.648], [4.08, 6.147, 12.818], [3.124, 5.476, 10.387], [1.306, 0.767, 5.57], [0.179, 10.134, 5.864], [0.742, 0.298, 12.678], [0.671, 2.4, 7.542], [9.819, 5.608, 12.518], [3.73, 6.478, 6.393], [7.495, 7.1, 5.367], [5.055, 1.102, 9.57], [7.357, 3.101, 6.008], [9.365, 0.151, 18.129], [3.853, 1.901, 20.229], [7.419, 7.145, 23.471], [3.092, 3.755, 19.814], [3.986, 3.785, 18.06], [8.567, 1.895, 23.899], [9.987, 0.714, 11.689], [8.893, 3.646, 22.086], [6.998, 9.269, 19.531], [4.395, 5.398, 20.207], [3.316, 5.391, 23.896], [0.919, 3.642, 21.893], [0.88, 8.894, 23.851], [3.133, 0.009, 19.848], [0.076, 1.887, 18.184], [8.568, 8.893, 23.899], [8.018, 3.512, 19.831], [6.167, 3.647, 21.886], [3.091, 7.157, 20.028], [0.325, 9.161, 18.668], [5.63, 8.754, 18.301], [7.419, 3.645, 23.472], [3.322, 8.898, 23.895], [6.126, 8.896, 23.84], [4.758, 8.897, 22.366], [9.56, 1.926, 20.233], [10.01, 8.895, 22.377], [3.322, 1.895, 23.895], [7.073, 1.769, 19.362], [3.638, 3.645, 22.078], [0.999, 9.031, 16.647], [0.227, 3.664, 13.963], [1.902, 5.574, 19.725], [3.643, 7.146, 22.086], [9.222, 3.519, 18.146], [4.758, 1.897, 22.365], [7.422, 0.144, 23.472], [0.878, 1.896, 23.854], [10.01, 1.896, 22.378], [2.172, 3.644, 23.476], [8.244, 0.163, 19.946], [1.42, 0.492, 18.829], [8.891, 7.148, 22.08], [6.122, 5.396, 23.843], [2.172, 7.145, 23.476], [6.169, 7.144, 21.884], [0.921, 7.148, 21.892], [6.784, 4.509, 18.595], [3.642, 0.148, 22.079], [0.116, 5.069, 16.666], [5.023, 5.62, 15.968], [2.176, 0.144, 23.477], [4.419, 8.856, 20.288], [4.891, 10.365, 13.895], [9.686, 9.141, 20.272], [3.969, 7.246, 18.238], [0.148, 7.125, 18.187], [0.874, 5.399, 23.844], [6.396, 9.904, 16.826], [8.564, 5.398, 23.895], [4.756, 5.394, 22.368], [5.142, 5.565, 17.935], [6.126, 1.898, 23.839], [4.151, 10.358, 18.197], [9.394, 5.154, 20.218], [0.479, 7.114, 16.149], [1.929, 8.749, 19.789], [8.895, 0.145, 22.086], [0.92, 0.144, 21.896], [6.17, 0.144, 21.886], [0.189, 5.11, 18.778], [10.006, 5.398, 22.371], [6.694, 0.701, 14.289], [6.564, 3.202, 15.949], [5.275, 4.299, 11.278], [7.94, 5.078, 16.373], [4.408, 1.579, 12.647], [3.989, 6.995, 14.711], [2.042, 6.184, 15.241], [4.028, 1.117, 15.333], [6.114, 8.517, 14.008], [7.929, 9.37, 15.322], [6.542, 7.066, 17.642], [1.298, 3.33, 18.931], [6.803, 8.142, 12.024], [3.446, 9.114, 14.64], [1.482, 3.967, 15.47], [5.445, 1.726, 17.302], [5.512, 9.97, 11.814], [2.019, 0.113, 15.555], [1.049, 2.01, 16.409], [6.342, 2.917, 13.759]]}, "structure_after_r2SCAN": {"cell_angstrom": [10.5, 10.5, 29.0], "elements": "O O O O Si O Si O O O O O Si O O Si Si Si O Si Si O O O Si O Si O O Si O O O Si O O O O O Si Si O O Si O O O O O Si Si O O O O O O Si Si O Si O O O Si Si O O Si O O Si O O Hf Hf O O O O O O O O O Hf Hf O Hf O Hf Hf Hf Hf O O Hf O Hf O O O O O O O O Hf Hf O Hf Hf Hf O O O Hf O O O O O O Hf O Hf O O O O O O Hf Hf O O O Hf O O O O Hf Hf O O O La O Tm O O O La O O Tm O Tm La O Tm O La", "tags": "10110000110111101011100100001110110111110001000101110100000011100101001011211212112221121211122221221211121222221122222121121111121221211112221211111111111111111111", "positions_angstrom": [[0.142, 10.298, 14.058], [8.443, 6.073, 7.642], [8.019, 4.283, 13.819], [8.793, 8.152, 12.15], [9.724, 2.888, 8.124], [2.887, 0.908, 7.828], [4.263, 3.494, 6.796], [10.034, 6.24, 5.632], [0.92, 9.276, 9.794], [1.823, 9.775, 12.031], [4.219, 4.968, 6.129], [9.317, 6.527, 10.095], [3.632, 1.761, 9.059], [5.39, 6.556, 9.946], [0.831, 7.387, 11.574], [7.697, 0.242, 5.653], [3.069, 2.087, 12.042], [8.454, 5.959, 6.009], [7.342, 1.265, 10.975], [3.823, 4.899, 11.666], [6.322, 5.27, 10.575], [3.634, 6.554, 7.991], [2.22, 6.694, 5.826], [1.801, 1.581, 12.932], [1.938, 1.7, 6.742], [7.77, 4.581, 5.419], [6.352, 8.117, 5.913], [4.83, 7.526, 5.769], [7.391, 4.706, 9.493], [6.05, 0.344, 10.582], [8.903, 3.24, 11.573], [3.028, 2.708, 6.04], [8.92, 8.859, 8.831], [8.814, 5.417, 9.054], [8.655, 2.882, 6.936], [9.274, 1.894, 9.33], [7.08, 5.942, 11.772], [3.031, 3.718, 12.483], [2.77, 1.965, 10.435], [8.907, 1.772, 10.905], [7.491, 9.409, 8.296], [9.236, 10.458, 5.21], [0.541, 7.594, 7.727], [1.743, 8.563, 10.975], [6.641, 9.567, 5.181], [3.904, 3.24, 8.388], [10.012, 4.357, 8.758], [6.694, 9.616, 9.679], [6.643, 8.289, 7.496], [3.766, 6.669, 9.591], [9.32, 4.141, 12.875], [3.134, 8.008, 10.298], [7.672, 0.173, 7.287], [9.399, 7.193, 15.081], [0.144, 10.117, 7.494], [0.609, 8.67, 5.326], [5.844, 3.1, 6.625], [0.024, 8.908, 8.575], [0.727, 7.261, 6.127], [7.322, 1.73, 5.101], [9.75, 6.95, 11.622], [4.221, 6.13, 12.574], [3.054, 5.398, 10.321], [1.306, 0.767, 5.57], [0.179, 10.134, 5.864], [0.717, 0.347, 12.678], [0.671, 2.4, 7.542], [9.849, 5.609, 12.485], [3.73, 6.478, 6.393], [7.495, 7.1, 5.367], [5.015, 1.063, 9.553], [7.357, 3.101, 6.008], [9.546, 0.045, 17.596], [4.061, 1.705, 19.636], [7.664, 7.003, 22.91], [3.292, 3.609, 19.311], [4.254, 3.612, 17.614], [8.812, 1.754, 23.337], [9.999, 0.803, 11.648], [9.138, 3.505, 21.524], [6.973, 9.632, 18.544], [4.616, 5.286, 19.668], [3.562, 5.25, 23.335], [1.164, 3.501, 21.332], [1.125, 8.753, 23.29], [3.252, -0.183, 19.326], [0.259, 1.778, 17.644], [8.813, 8.752, 23.338], [8.295, 3.477, 19.404], [6.413, 3.506, 21.325], [3.322, 7.025, 19.452], [0.459, 8.977, 18.133], [5.714, 8.637, 17.471], [7.664, 3.503, 22.911], [3.568, 8.757, 23.334], [6.372, 8.755, 23.279], [5.004, 8.756, 21.804], [9.834, 1.754, 19.7], [10.256, 8.754, 21.815], [3.567, 1.754, 23.333], [7.314, 1.777, 19.081], [3.883, 3.503, 21.516], [1.245, 8.823, 16.225], [-0.001, 3.437, 13.674], [2.155, 5.428, 19.17], [3.888, 7.004, 21.524], [9.45, 3.429, 17.686], [5.003, 1.755, 21.804], [7.667, 0.002, 22.911], [1.123, 1.755, 23.292], [10.255, 1.754, 21.816], [2.417, 3.502, 22.914], [8.454, 0.076, 19.404], [1.61, 0.308, 18.184], [9.136, 7.007, 21.519], [6.367, 5.254, 23.282], [2.417, 7.003, 22.915], [6.414, 7.002, 21.323], [1.166, 7.006, 21.33], [7.056, 4.545, 18.264], [3.887, 0.006, 21.517], [0.344, 4.933, 16.151], [5.346, 5.258, 15.474], [2.422, 0.003, 22.916], [4.597, 8.73, 19.693], [5.245, 10.187, 13.937], [9.753, 8.958, 19.717], [4.129, 7.055, 17.601], [0.314, 6.954, 17.696], [1.119, 5.258, 23.283], [6.25, 9.676, 15.869], [8.81, 5.256, 23.334], [5.001, 5.253, 21.806], [5.382, 5.375, 17.465], [6.371, 1.756, 23.278], [4.096, 10.163, 17.544], [9.707, 5.064, 19.724], [0.745, 6.949, 15.648], [2.069, 8.582, 19.276], [9.14, 0.003, 21.525], [1.166, 0.002, 21.335], [6.415, 0.003, 21.325], [0.45, 4.96, 18.235], [10.251, 5.257, 21.81], [7.029, 0.677, 13.849], [6.872, 2.971, 15.913], [5.225, 4.169, 11.114], [8.211, 5.034, 15.998], [4.47, 1.523, 12.53], [4.303, 6.91, 14.489], [2.306, 6.002, 14.781], [4.386, 1.171, 15.172], [6.179, 8.256, 13.69], [8.456, 9.343, 14.521], [6.712, 6.948, 17.073], [1.533, 3.15, 18.447], [6.678, 7.993, 11.688], [3.647, 9.038, 14.553], [1.614, 3.75, 14.789], [5.75, 1.574, 17.204], [5.508, 9.903, 11.772], [2.507, 0.013, 15.702], [1.302, 1.93, 15.955], [6.119, 2.895, 13.833]]}, "notes_on_the_results": {"known_limit": "Where our DFT code holds a lanthanide's 4f shell in the core, it uses pslibrary's PAW files with an added f projector. That projector was set by agreement with VASP, so a repeat in VASP isn't wholly independent. "}, "run_times": ["melt and quench of 2 cells with the learned potential PET-MAD, 64 runs (164 atoms): 2,121 to 5,505 s each on 4 vCPUs (AMD EPYC, Intel Xeon).", "r²SCAN relaxation in our DFT code, 128 runs (164 atoms): 119 to 1,366 s each on 16 vCPUs (AMD EPYC, Intel Xeon).", "HSE06 single point in our DFT code, 4 runs (164 atoms): 464 to 1,400 s each on 16 vCPUs (AMD EPYC, Intel Xeon)."]}